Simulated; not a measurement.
{"formula": "Sr3CaSb2S", "space_group": "Immm", "property": "phonon spectrum", "method": {"name": "harmonic phonons by finite displacements in r²SCAN+rVV10", "program": "Our DFT code for the forces and phonopy 4.13 for the interpolation, with our own scripts for the force constants and sums", "known_error": "In our tests of r²SCAN, 11 of 136 crystals with a measured structure had an imaginary mode, and in 7 crystals whose lowest mode was at 20i to 73i cm⁻¹, VASP's lay within 9 cm⁻¹ of it."}, "notes": ["The force constants are from frozen waves at 5 distinct wavevectors, on a superlattice that is at least 10 Å across.", "The LO–TO splitting is from Born charges and ε∞ found by perturbation theory in our DFT code with r²SCAN.", "The optical frequencies at Γ are without the shift of the longitudinal modes.", "The zone's boundary is listed only where a wave doubles the cell.", "The dispersion's lines are in the reciprocal axes of the conventional cell, and run from Γ up to the wave that doubles the primitive cell. A point with * is interpolated, which is least sure for the lowest branches, and can make a real mode imaginary. At ζ = 0 the longitudinal modes have their shift for that direction.", "A negative frequency is an imaginary one.", "Wavevectors q are in the reciprocal axes of the conventional cell.", "The values leave out spin–orbit coupling.", "The remaining notes are on the crystal's structure and ground state.", "Without spin–orbit coupling, a narrow gap in r²SCAN+rVV10 of a compound of Sb, Te, Hg or Tl can be too wide as well as too narrow.", "With spin–orbit coupling a gap in r²SCAN+rVV10 is usually too narrow, so it needn't be nearer the real one than the gap without."], "caution": "Some of these results are doubtful; see the notes after them.", "values": {"has_imaginary_modes": true, "most_imaginary_frequency_cm-1": -44, "most_imaginary_at": "q = (1/2, 1/2, 0)", "highest_frequency_cm-1": 407, "optical_frequencies_at_gamma_cm-1": [29, 34, 45, 59, 65, 66, 70, 70, 94, 110, 117, 124, 130, 138, 151, 174, 374, 393], "highest_longitudinal_frequency_at_gamma_cm-1": 407, "frequencies_at_zone_boundary_cm-1": {"q = (1/2, 1/2, 0)": [-44, -34, 20, 29, 51, 55, 74, 75, 82, 88, 92, 93, 103, 124, 138, 152, 178, 216, 319, 320, 348], "q = (1/2, 0, 1/2)": [21, 39, 46, 49, 53, 53, 67, 79, 83, 85, 89, 91, 106, 114, 128, 130, 145, 177, 313, 324, 375], "q = (0, 0, 1)": [28, 30, 31, 35, 46, 50, 56, 65, 66, 71, 83, 89, 94, 97, 124, 130, 155, 166, 199, 374, 394], "q = (0, 1/2, 1/2)": [31, 42, 48, 48, 52, 56, 68, 73, 74, 77, 96, 97, 117, 121, 128, 134, 140, 179, 228, 352, 395]}, "dispersion_cm-1": {"(ζ, 0, 0)": {"ζ = 0": [0, 0, 0, 29, 45, 56, 59, 65, 65, 70, 70, 110, 117, 122, 124, 138, 139, 151, 174, 374, 407], "ζ = 1/4*": [26, 33, 40, 41, 46, 56, 61, 64, 74, 75, 83, 103, 117, 118, 126, 137, 146, 174, 210, 374, 387], "ζ = 1/2*": [17, 39, 46, 51, 52, 59, 63, 77, 84, 84, 89, 91, 106, 117, 124, 136, 142, 177, 313, 325, 375], "ζ = 3/4*": [-16, 37, 44, 46, 49, 58, 62, 65, 76, 82, 87, 90, 106, 109, 119, 144, 154, 185, 208, 374, 382], "ζ = 1": [28, 30, 31, 35, 46, 50, 56, 65, 66, 71, 83, 89, 94, 97, 124, 130, 155, 166, 199, 374, 394]}, "(0, ζ, 0)": {"ζ = 0": [0, 0, 0, 34, 45, 52, 59, 65, 70, 70, 93, 103, 110, 117, 130, 138, 145, 151, 174, 385, 393], "ζ = 1/4*": [26, 33, 38, 43, 48, 57, 59, 64, 70, 83, 95, 106, 116, 126, 129, 136, 142, 175, 177, 373, 394], "ζ = 1/2*": [27, 42, 49, 52, 55, 57, 58, 68, 75, 86, 96, 97, 118, 120, 128, 128, 146, 178, 228, 352, 395], "ζ = 3/4*": [23, 40, 41, 51, 52, 57, 65, 67, 68, 87, 90, 95, 97, 106, 129, 142, 158, 173, 186, 368, 394], "ζ = 1": [28, 30, 31, 35, 46, 50, 56, 65, 66, 71, 83, 89, 94, 97, 124, 130, 155, 166, 199, 374, 394]}, "(0, 0, ζ)": {"ζ = 0": [0, 0, 0, 29, 34, 45, 59, 65, 65, 70, 70, 93, 110, 124, 130, 138, 140, 151, 205, 374, 393], "ζ = 1/4*": [10, 11, 23, 29, 34, 45, 58, 62, 68, 70, 70, 94, 108, 124, 129, 130, 147, 153, 204, 374, 393], "ζ = 1/2*": [19, 20, 29, 35, 45, 45, 58, 58, 69, 69, 70, 94, 103, 117, 124, 130, 152, 159, 202, 374, 394], "ζ = 3/4*": [26, 28, 30, 35, 45, 53, 57, 63, 67, 71, 71, 94, 98, 104, 124, 130, 154, 164, 200, 374, 394], "ζ = 1": [28, 30, 31, 35, 46, 50, 56, 65, 66, 71, 83, 89, 94, 97, 124, 130, 155, 166, 199, 374, 394]}}, "density_of_states": {"bin_width_cm-1": 25, "percent_of_modes": [3, 15, 18, 18, 8, 13, 3, 6, 1, 1, 1, 0, 0, 1, 5, 3, 0], "percent_imaginary": 2.9}, "mean_frequency_cm-1": null, "zero_point_energy_meV_per_atom": null, "vibrational_entropy_J_per_K_mol_atoms": null, "isochoric_heat_capacity_J_per_K_mol_atoms": null}, "structure": {"cell": {"a": 5.209, "b": 5.393, "c": 17.2}, "sites": [["Sr", "2a", 0, 0, 0], ["Sr", "4j", 0.5, 0, 0.3239], ["Ca", "2c", 0.5, 0.5, 0], ["Sb", "4j", 0.5, 0, 0.1327], ["S", "2d", 0.5, 0, 0.5]], "relaxed_in": "r²SCAN+rVV10", "starting_structure": "a calculated one from the Alexandria database"}, "ground_state": {"method": "r²SCAN+rVV10", "program": "our DFT code", "energy_above_hull_meV_per_atom": 77, "magnetic_order": "none"}, "notes_on_the_results": {"notes": ["There are imaginary modes at 1 of the 5 wavevectors that were calculated. The lowest calculated mode is 44i cm⁻¹ at q = (1/2, 1/2, 0). It has 54% of its kinetic energy on Sr and 43% on Ca. Ca moves furthest. So the crystal would distort at 0 K, unless zero-point motion prevents it. Heat can make such a structure stable, which harmonic phonons can't show.", "The sums over the modes don't count as values, since they need every mode to be real. With every imaginary mode, which is 2.9% of all, taken as a real one of the same size, the sums over the zone give a mean frequency of 121 cm⁻¹, a zero-point energy of 22.4 meV per atom, and at 298 K an entropy of 46.1 and a heat capacity of 23.9 J/(K·mol of atoms)."]}, "run_times": {"this_property": ["Our DFT code, r²SCAN+rVV10 single point, 13 runs (7 atoms, 120 k-points): 13 to 31 s each on 4 vCPUs (AMD EPYC), summing to 5.5 min.", "Our DFT code, r²SCAN+rVV10 single point, 27 runs (14 atoms, 60 k-points): 9 to 23 s each on 16 vCPUs (AMD EPYC), summing to 7.4 min.", "Our DFT code, r²SCAN DFPT permittivity and Born charges with their ground state (7 atoms, 120 k-points, 540-point k-mesh for the density and further k-points of its own for the field's response): 56 s on 16 vCPUs (AMD EPYC).", "phonopy, phonon spectrum and thermal properties from given force constants (7 atoms): 2 s on 4 vCPUs (Intel Xeon).", "phonopy, phonon density of states from given force constants (7 atoms): 2 s on 4 vCPUs (Intel Xeon).", "phonopy, phonon dispersion from given force constants (7 atoms): 1 s on 4 vCPUs (Intel Xeon).", "Together these used 2.6 vCPU-hours."]}}